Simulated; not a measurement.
{"formula": "MgAuF5", "space_group": "P-1", "property": "spin–orbit splittings at the band edges", "method": {"name": "r²SCAN with spin–orbit coupling", "program": "dft", "known_error": "In our tests on 11 semiconductors with no atom heavier than tellurium, r²SCAN's split-off energies were typically 5% under the measured ones (in Carrier and Wei, arXiv:cond-mat/0403409), while its gaps are usually too narrow, and its spin splittings have had only one test against measurement (Sakano et al., arXiv:1205.3005)."}, "notes": ["The bands, and so the gap, were made self-consistent with spin–orbit coupling, with no atom moved.", "The crystal has an inversion, which with time reversal keeps every level twofold, so no band's spins are split.", "Coordinates of k are in the reciprocal axes of the conventional cell.", "The remaining notes are on the crystal's structure and ground state.", "In our tests on compounds of Rh, Ir, Pd, Pt or Au with oxygen or a halogen, the gap in r²SCAN was typically 30 to 50% narrower than HSE06's, which may itself be too wide."], "structure": {"cell": {"a": 3.807, "b": 4.985, "c": 5.4, "alpha": 91.22, "beta": 97.67, "gamma": 109.53}, "sites": [["Mg", "1a", 0, 0, 0], ["Au", "1g", 0, 0.5, 0.5], ["F", "1d", 0.5, 0, 0], ["F", "2i", 0.14, 0.3629, 0.8157], ["F", "2i", 0.1842, 0.2353, 0.3363]], "relaxed_in": "r²SCAN", "starting_structure": "a calculated one, made by putting other elements into a structure from the Materials Project or the Crystallography Open Database and relaxing it with the learned potential PET-OMat"}, "values": {"r²SCAN_gap_without_the_coupling_eV": 2.76, "r²SCAN_gap_with_the_coupling_eV": 2.74, "valence_top_at": "zone-boundary point k = (−0.5, 0.5, 0.5)", "conduction_bottom_at": "near k = (−0.19, 0.37, 0.44)", "valence_spin_splitting_meV": 0, "valence_spin_splitting_coefficient_α_eV_Å": 0, "conduction_spin_splitting_meV": 0, "conduction_spin_splitting_coefficient_α_eV_Å": 0}, "ground_state": {"method": "r²SCAN", "program": "dft", "energy_above_hull_meV_per_atom": 17, "magnetic_order": "none"}, "notes_on_the_results": {"notes": ["Without the coupling, neither edge is a threefold level that lies clear of the other bands, so no split-off energy is given."]}, "run_times": {"this_property": ["r²SCAN+SOC single point with band energies (7 atoms, 96 k-points, with a search for the band edges over many further k-points): 9 s on 16 vCPUs (AMD EPYC)."]}}